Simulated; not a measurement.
{"formula": "Na5CoO2S", "space_group": "P4/mmm", "property": "lattice thermal conductivity", "of": {"temperature_K": 600}, "method": {"name": "the phonons' Boltzmann equation by relaxation times, with three-phonon and isotope scattering but none by spins, and wave-like tunnelling between branches, on forces from r²SCAN", "program": "The DFT code and phono3py 4.13, with our own scripts for the force constants", "known_error": "In our tests near 300 K, some in PBEsol, crystals that were too anharmonic for this method or had imaginary modes came out at 0.3 to 4 times the measured value."}, "notes": ["The forces are those of the antiferromagnetic state that was calculated, at 0 K. Heat that the spins carry is left out, and so is their scattering of phonons. That scattering would lower the lattice's part, above all where the spins are disordered. In our test at 300 K, MnF₂, MnO and MnTe, and NiO and Fe₂O₃ with a U, came out at 0.7 to 1.4 times their measured conductivities, but Cr₂O₃ at 3.4 times.", "An element's sites are numbered in the order in which the structure lists them.", "Wavevectors q are in the reciprocal axes of the conventional cell.", "The remaining notes are on the crystal's structure and ground state.", "r²SCAN can choose the wrong magnetic order, or give one to a crystal that really has none.", "r²SCAN puts the magnetic metals Cr, Fe and Co too low in energy beside many of their compounds, so this crystal's energy above the hull may be too high."], "caution": "Some of these results are doubtful; see the notes after them.", "structure": {"cell": {"a": 4.558, "c": 7.973}, "sites": [["Na", "1a", 0, 0, 0], ["Na", "4i", 0, 0.5, 0.2479], ["Co", "1b", 0, 0, 0.5], ["O", "2g", 0, 0, 0.2815], ["S", "1c", 0.5, 0.5, 0]], "relaxed_in": "r²SCAN", "starting_structure": "a measured one from the Crystallography Open Database"}, "values": {"conductivity_W_per_m_K": null}, "ground_state": {"method": "r²SCAN", "program": "dft", "energy_above_hull_meV_per_atom": 6, "magnetic_order": "antiferromagnetic"}, "notes_on_the_results": {"notes": ["Those differ slightly, which adds to the error of any difference between the runs, and can by itself fail a check.", "The conductivity isn't settled, since the fitted force constants give imaginary phonons, among them one of 26i cm⁻¹ at q = (1/2, 1/4, 1/2) (in the Brillouin zone of P4/mmm), with 96% of its kinetic energy on Na (49% on Na2 and 47% on Na1), so the crystal may be unstable at 0 K in this method, though the error from the fit or the k-points can be as large in a soft mode.", "With the imaginary modes simply left out, phono3py gives 0.65 W/(m K) at 600 K, as a mean over directions, with principal values from 0.64 to 0.68. That is by relaxation times and tunnelling, and without four-phonon scattering. It may be far off, and counts as no value. In our test in DFT, five real crystals with modes of up to 110i cm⁻¹ came out at 0.3 to 1.9 times their measured conductivities.", "Its harmonic spectrum, by frozen waves, isn't settled, since shifts of the atoms by about 0.003 Å changed the energy or the moments by more than harmonic forces allow. So its stability isn't known, and the same may have spoilt the numbers here.", "The remaining notes are on the crystal's structure and ground state.", "Without a U, the gap in r²SCAN of a compound with moments on an open d shell can be several times too narrow."]}, "run_times": {"this_property": ["Drawing of randomly displaced supercells: 1 s on 4 vCPUs (AMD EPYC).", "r²SCAN single point, 49 runs (spin-polarised): from 81 s (54 atoms, 2×2×2 k-mesh) to 8.8 min (90 atoms, 12 k-points) on 16 vCPUs (AMD EPYC), summing to 2.8 h.", "r²SCAN single point (90 atoms, 6 k-points, spin-polarised): 11 min on 16 vCPUs (AMD EPYC).", "PBEsol+U single point, 5 runs (18 atoms, spin-polarised): from 7 s (32 k-points) to 18 s (147 k-points) on 4 vCPUs (AMD EPYC), summing to 52 s.", "PBEsol+U search for the lowest filling of the orbitals, 2 runs (18 atoms, 9 k-points, spin-polarised, light settings): 6 to 24 s each on 4 vCPUs (AMD EPYC).", "PBEsol+U relaxation (18 atoms, 32 k-points, spin-polarised, 5 steps): 17 s on 4 vCPUs (AMD EPYC).", "PBEsol+U single point with band energies, 2 runs (18 atoms, 147 k-points, spin-polarised): 8 s (bands at 13 k-points) and 12 s (bands at 40 k-points) on 16 vCPUs (AMD EPYC).", "PBEsol+U DFPT permittivity and Born charges with their ground state (18 atoms, 75 k-points, further k-points of its own for the field's response, spin-polarised): 64 s on 16 vCPUs (AMD EPYC).", "phono3py, harmonic phonons, after a fit of force constants to given forces (9 atoms, 1,183 q-points): 15 s on 16 vCPUs (AMD EPYC).", "phono3py, phonon Boltzmann transport by relaxation times with three-phonon scattering, after a fit of force constants to given forces (9 atoms, 1,183 q-points): 83 s on 16 vCPUs (AMD EPYC).", "Together these used 49 vCPU-hours."]}}